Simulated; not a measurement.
{"material": "amorphous Sn₆₉In₂₄Al₇ oxide", "nominal_atomic_percent": {"Al": 2.46, "In": 8.44, "O": 64.85, "Sn": 24.25}, "how_its_cells_were_made": "The learned potential PET-MAD-S 1.6 cooled 6 melts of about 100 atoms (starting temperature 3500 to 4100 K) at 78 to 240 K/ps, with its pressure corrected to DFT's, to 45% of their starting temperature, and then to 300 K in a few ps. VASP, in r²SCAN+rVV10 without spin, then relaxed each glass's atoms and volume at 0 K. Springs kept the hot anions from pairing. So fast a quench leaves more disorder than a real glass has, and the composition may really crystallise or unmix.", "cell": "Number 2 of 6. One cell's values scatter about the glass's.", "atoms_in_the_cell": {"Al": 3, "In": 9, "O": 66, "Sn": 24}, "structure": {"method": "A learned potential's quench, last relaxed in r²SCAN+rVV10 by our DFT code.", "cubic_cell_side_angstrom": 10.895, "positions_angstrom": {"Al": [[2.45, 1.49, 6.25], [10.58, 2.9, 10.26], [5.54, 1.22, 2.08]], "In": [[5.98, 3.76, 10.87], [6.67, 7.34, 9.96], [6.49, 6.11, 2.38], [2.69, 4.25, 8.48], [8.99, 5.33, 0.29], [4.08, 9.3, 9.87], [3.65, 6.24, 0.02], [7.51, 0.39, 10.58], [7.3, 4.07, 8.02]], "O": [[1.83, 7.01, 1.01], [0.78, 3.47, 8.77], [7.9, 7.15, 0.95], [7.32, 10.62, 5.69], [2.97, 5.47, 6.63], [6.35, 1.89, 3.52], [3.4, 9.84, 0.89], [0.01, 9.46, 4.35], [5.05, 7.87, 0.34], [8.8, 0.58, 2.96], [4.25, 2.34, 10.48], [9.34, 2.21, 0.68], [9.23, 3.94, 9.47], [1.22, 0.1, 2.32], [9.92, 5.97, 2.44], [7.37, 5.87, 4.37], [1.21, 6.39, 3.81], [8.38, 3.43, 4.34], [7.12, 5.34, 9.85], [2.5, 10.63, 5.71], [10.42, 2.73, 2.9], [5.7, 10.72, 9.56], [9.31, 10.55, 0.55], [8.46, 8.36, 4.21], [7.62, 8.1, 7.32], [10.22, 7.06, 5.63], [2.19, 3.94, 2.4], [0.22, 4.53, 5.93], [4.82, 7.95, 5.92], [9.36, 2.93, 6.96], [6.74, 2.0, 0.98], [0.68, 6.22, 7.97], [7.79, 9.09, 9.91], [6.05, 10.55, 1.49], [1.98, 8.13, 5.95], [4.82, 4.42, 4.01], [6.09, 5.37, 6.7], [3.08, 0.08, 9.11], [10.0, 1.08, 5.34], [0.94, 0.85, 7.25], [5.64, 7.71, 3.2], [5.37, 8.22, 8.49], [3.9, 1.98, 2.24], [1.11, 1.78, 0.11], [10.3, 1.2, 9.32], [9.67, 9.96, 6.68], [3.99, 1.83, 5.22], [2.98, 8.63, 3.13], [7.6, 4.39, 1.65], [4.89, 10.36, 4.02], [0.81, 9.32, 8.21], [7.91, 0.46, 8.38], [8.63, 5.49, 7.18], [6.47, 2.65, 6.29], [5.18, 0.14, 7.07], [10.88, 4.42, 0.48], [10.08, 7.14, 10.2], [6.3, 2.65, 9.08], [3.27, 2.39, 7.65], [2.53, 4.49, 10.62], [5.01, 5.13, 1.16], [2.85, 7.59, 9.37], [0.88, 9.46, 10.64], [10.58, 8.56, 1.94], [1.65, 2.57, 4.98], [4.42, 5.43, 8.96]], "Sn": [[6.75, 9.82, 7.74], [9.0, 10.31, 4.64], [6.51, 4.17, 5.03], [1.66, 9.15, 1.66], [0.75, 9.76, 6.24], [8.16, 6.98, 5.85], [10.3, 4.58, 7.83], [1.13, 0.19, 9.31], [3.33, 3.12, 3.89], [9.6, 1.0, 7.41], [4.7, 1.4, 8.7], [9.23, 8.6, 0.39], [5.79, 0.95, 5.26], [8.22, 2.63, 2.48], [4.87, 9.1, 2.13], [4.59, 6.59, 7.31], [10.37, 2.97, 4.89], [3.59, 9.11, 4.96], [10.29, 7.56, 3.66], [2.73, 2.79, 0.75], [0.9, 7.71, 9.38], [1.26, 6.27, 5.87], [0.9, 5.44, 1.94], [10.47, 0.91, 1.75]]}}, "density": {"method": "The volume that VASP's r²SCAN+rVV10 gave after the learned potential's quench.", "known_error": "It was 4% from the measured density (root mean square) in 45 oxide glasses and dense films.", "g_per_cm3": 6.44}, "thermal_conductivity": {"method": "Calculated by the harmonic theory of Allen and Feldman, in r²SCAN+rVV10 without spin, by our plane-wave PAW DFT code. That relaxed the cell's atoms again at its volume, to 0.003 eV/Å, and found its force constants by perturbation theory, at 500 eV and Γ. They were interpolated to 4×4×4 wavevectors, with the long-ranged forces of the Born charges. A mode's diffusivity sums its couplings to the others by the heat flux, and we gave that sum's delta function a Gaussian's standard deviation of 1.1 meV, which is four spacings of the lower half of the modes. The modes have Bose–Einstein statistics, and the structure is frozen at every temperature. Anharmonicity, the long free paths of sound waves, any electrons' heat and a film's interfaces are left out.", "known_error": "It usually reads low, and it failed its check on films. For about 55 bulk oxide glasses at room temperature, it gave a median 0.8 of the measured value, and 0.65 to 1.1 for eight in ten. About a quarter of those were measured as diffusivities, which we multiplied by our own heat capacities. For 19 oxide and nitride films the median was 0.8 too, but that range was 0.5 to 1.6, and it predicted the changes between one laboratory's films no better than assuming none. In–Zn and In–Ga–Zn oxides read 0.45 to 0.75, and no oxide of Hf or Zr could be checked. Other temperatures are nearly unchecked, and the cold values can be much lower still, as Si₃N₄'s was at 100 K.", "at_300_k_w_per_m_k": 0.792, "along_x_y_and_z_at_300_k_w_per_m_k": [0.782, 0.794, 0.798], "by_temperature_w_per_m_k": {"100 K": 0.418, "150 K": 0.561, "200 K": 0.665, "250 K": 0.739, "300 K": 0.792, "400 K": 0.856, "500 K": 0.892, "600 K": 0.913}}, "dielectric_response": {"method": "Perturbation theory in r²SCAN+rVV10 by our DFT code, on a shifted 2×2×2 mesh, with the ions' part from the harmonic modes at Γ. One soft mode can dominate that part in a cell.", "known_error": "These weren't themselves checked against measurements. In 356 oxide cells both constants were a median 2% above those of a method in VASP, whose static constant erred by about 25% against measured oxides. That one was 1.6 to 1.8 times too high for five of nine films with much La or Zr, and only 0.4 to 0.6 of the four highest measured constants, those of Nb₂O₅, SrTa₂O₆, LaLuO₃ and a bismuth borate.", "electronic_dielectric_constant": 4.24, "static_dielectric_constant": 14.5, "mean_born_charges_e": {"Al": 3.1, "In": 3.35, "O": -2.08, "Sn": 4.07}}, "notes_on_the_results": {"remarks": ["1 of the 6 melts showed Bragg peaks at first, and ended amorphous only when cooled again, faster."]}, "run_times": ["r²SCAN+rVV10 relaxation, perturbation theory with a field and Allen–Feldman sums in our DFT code (102 atoms): 700 s on 16 vCPUs (AMD EPYC)."]}